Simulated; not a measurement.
{"title": "A matched pair for the selective deposition of Co: CoCp(CO)₂, with SiMe₂(NMe₂)₂ as the inhibitor, on Co(0001) and on SiO₂", "precursor": "CoCp(CO)₂ [dicarbonyl(cyclopentadienyl)cobalt]", "inhibitor": "SiMe₂(NMe₂)₂ [bis(dimethylamino)dimethylsilane]", "co-reactant": "H₂ [hydrogen]", "series": ["Selective deposition: each precursor, after SiMe₂(NMe₂)₂ [bis(dimethylamino)dimethylsilane], on two surfaces. The first is bare Co(0001), and the second is amorphous SiO₂ with 4.1 OH per nm²", "Selective deposition: CoCp(CO)₂ [dicarbonyl(cyclopentadienyl)cobalt], after each inhibitor, on two surfaces. The first is bare Co(0001), and the second is amorphous SiO₂ with 4.1 OH per nm²"], "method": "Plane-wave PAW DFT, on periodic slabs. Learned potentials quenched any glass and proposed the poses and paths, and r²SCAN+rVV10 refined the lowest, so it gives the structures, bond lengths and charges. The other functionals' energies are single points on those structures, with hybrids only where the slab has a gap. A lower pose or path may exist, and only a few sorts of first reaction were searched. On a layer those were up to three sorts at what is left of the surface, and one attack on the inhibitor.", "known_errors": "Such calculations failed our test of whether they predict a measured selectivity. A kinetic rule, which we fixed beforehand, turned their energies into a call of growth on one surface, on the other, or with no selectivity. It was right for 22 of 50 published cases (44%), where always saying “no selectivity” is right for 25. Of the 25 selective cases it got 6 and had 3 backwards, and it called 9 of the other 25 selective. Where all the functionals agreed it was right for 19 of 38. On 24 further cases it got 11, as does that same guess. This tests the slabs, the energies and that rule together, and says nothing of any one energy's accuracy. The simpler comparisons of rates that are given here weren't tested themselves, and neither they nor the methods' agreement should be read as a forecast of whether or where a film grows. Each surface is one small, ideal patch, which is taken to stay as it is. A rate is that of the most reactive site that was found, however scarce, so a face with few such sites can seem as reactive as one with many. Steps, grain boundaries, dirt, later reactions, the precursor's decomposition in the gas and the growth of nuclei are left out, so a ratio of first steps' rates isn't a film's selectivity. This method's transition states missed our check against measurements: r²SCAN+rVV10 put 18 of 19, mostly of small molecules on silicon and metals, lower against the gas than experiments do, and was off by 0.38 eV on average (76% of their mean size, or 3.7 decades in a rate at 250 °C), and rev-vdW-DF2 by 0.30 eV (59%). A second check judged r²SCAN+rVV10's mean errors by pass marks that we fixed beforehand. Its measurements are mostly of small molecules, and its desorptions mostly of weakly bound ones, near 200 K. The 55 free-energy barriers to desorption from metals were 22% off, mostly too high, which passes, but is no better than guessing one value for all (rev-vdW-DF2 was 30% off, mostly too low, and misses). Without Au and Ag r²SCAN+rVV10's error is 32%, which would miss. The 31 on bare oxides and graphite were 18% off, which passes (rev-vdW-DF2 was 29% off, and misses). The 20 prefactors of desorption were 1.5 decades off, mostly too high, which only just passes, but is no better than guessing one value for all. The 16 free-energy barriers to a first reaction on metals were 26% off, mostly too low, which misses (rev-vdW-DF2 was 26% off, mostly too low, and misses). The 14 free-energy barriers to a layer's decomposition on metals were 51% off, mostly too high, which misses, and is no better than guessing one value for all (rev-vdW-DF2 was 50% off, and misses). The worst was four times too high, in a perfect layer that left its fragments no free site, and 3 more layers gave no value. The 10 chances that a precursor reacts at a collision were 4.2 decades off, too high in 8, which misses, and is no better than guessing one value for all (rev-vdW-DF2 was 4.0 decades off, too high in 8, and misses). About half of those references are our estimates from the dose that saturates a face, whereas the calculation is for its best site. The 12 chances that H₂ or CH₄ reacts at a collision with a metal were 1.6 decades off, too high in 12, which passes (rev-vdW-DF2 was 1.0 decades off, too high in 10, and passes). The 43 full layers' densities were 27% off, which misses. On metals the outcome was right for 42 of 43 molecules that react on heating, and 18 of 27 that leave whole, which misses. Another 5 of its slowest cases hadn't ended. No rate was checked for a precursor of Mo, Ru or Hf, on a native oxide, or for any precursor on a layer. The SiO₂ slab isn't in its lowest form. The values here count from the slab as it was prepared, unless they say otherwise.", "definitions": "Energies are electronic ones, in eV, with no zero-point term. A binding energy, a top and a reaction energy count from the surface and the molecule apart, and are negative where they lie lower. A reaction's top is its highest saddle, or what stands in for one, and its products may lie higher still. Its barrier is that top above the whole molecule's bound state, as it's given. No barrier was searched between that state and the gas or a path's start, so the desorption barrier is taken as the binding's size. A reaction's values are those of the site where its path was followed, and its product may lie lower at another. A table of the fastest reaction's rates takes each method's own fastest at each temperature. But on a layer each reaction's way in from the gas was followed too, and gives the top where it's the harder step. A layer's loss counts from the intact layer, with any co-reactant apart. It's that of one of the better-held molecules, so a weaker one may go sooner, and the last ones later. A method that has no value for it is given r²SCAN+rVV10's in the fates. Those and the uptakes are a freshly dosed layer's, before any co-reactant. A star marks what is bound to the surface, and ·H a molecule or ligand that has taken up a hydrogen.", "rates": {"about": "Rates are by transition-state theory, from each named method's energies on r²SCAN+rVV10's structures, with a value for each temperature. The spread is the range of the methods' logarithms. rev-vdW-DF2 and optB88-vdW are close kin, so their agreement shows little. Gases are ideal, with their translation, rigid rotation, symmetry number and spin. Calculated vibrations are r²SCAN+rVV10's harmonic ones, of the whole molecule and of the surface's light atoms that it engages. A small imaginary one counts as real, and any under 50 cm⁻¹ is raised to that. Estimated vibrations come from a rule of ours, which turns a gas's rigid motions into soft vibrations and is fitted to calculated ones, so their prefactors are only typical ones. On 919 calculated states, most of them outside that fit, it misses the free energy's thermal part by 12% on average (about 13-fold in a rate at 280 °C), and by far more with bulky ligands, so it's shifted to match a like calculated state where there is one. For a bulky precursor that is bonded or reacting on an insulator's layer, that shift instead comes from fits of ours to how tightly its structure is held, made on about 4,000 calculated states. With each face left out in turn, they miss those states' thermal part by 5% on average (about threefold in a rate at 250 °C). They're less sure in the most crowded states, and at a top that is no saddle. On a conductor's layer the same fits are used, and are less sure, since they were made on insulators. They're corrected there by half of their mean miss on the clean face, for that precursor or else for others. Every site is taken to cover 0.2 nm², to match the calculated one, to ignore its neighbours and to trap each molecule that strikes it while it's empty. Desorption follows from that by detailed balance. “At once” marks a constant over kT/h, about 10¹³ s⁻¹, where this theory fails and no spread is given. A reaction's rate is how fast an unreacted site is converted for good, if that were its only reaction. A product can fall back until its by-product leaves, or until a further step uses it up, which is assumed to take a second. Only the time that a site spends unreacted is counted, so a rate can exceed that step's. A layer's group that leaves as a molecule counts as lost only once it's in the gas. An H atom that splits off an arriving molecule on a metal is assumed not to return. The rate includes the wait for a molecule, so it can't exceed the collisions, and methods that all reach that limit may still differ on the barrier. Tunnelling, other conformers and a weakly bound molecule's free gliding are left out, so the spread isn't the whole error. These are single steps on an ideal face, and not rates of growth.", "celsius": [150, 250, 350], "pressures_Pa": {"precursor": 10, "inhibitor": 100, "co-reactant": 100}}, "surfaces": {"Co(0001)": {"is": "bare Co(0001)", "work_function_eV": {"r²SCAN+rVV10": 5.11}}, "SiO₂": {"is": "amorphous SiO₂ with 4.1 OH per nm²", "note": "This is one patch of 1.5 nm² of one glass, whose sites differ from each other and from other patches'. It has strained small rings, and hollows about 5 Å deep.", "slab's_band_edges_from_the_vacuum_eV": {"r²SCAN+rVV10": {"highest_filled": -8.15, "lowest_empty": -1.93}, "HSE06-D3(BJ)": {"highest_filled": -9.09, "lowest_empty": -1.75}}}}, "precursor_on_the_clean_surfaces": {"Co(0001)": {"cell": "0.84 nm², 64 atoms before the gas, 3×3 k-points and 540 eV", "whole_molecule": {"held_by": "6 bonds between its C and the face's Co, 3 bonds between its Co and the face's Co and 2 bonds between its O and the face's Co", "shortest_distances_Å": {"its C to the face's Co": 2.03, "its Co to the face's Co": 2.49, "its O to the face's Co": 2.12}, "its_most_stretched_bond": "Co–C, by 9%", "bader_charge_of_the_bound_molecule_e": -1.04, "binding_energy_eV": {"r²SCAN+rVV10": -2.72, "rev-vdW-DF2": -2.54, "optB88-vdW": -2.44, "spread": "0.28 eV (10%)"}, "vibrations": "calculated", "desorption": {"log10_prefactor_per_second_at_250_C": 18.9, "log10_rate_constant_per_second": {"r²SCAN+rVV10": [-13.2, -7.0, -2.9], "rev-vdW-DF2": [-5.3, -1.5], "optB88-vdW": [-9.9, -4.4, -0.7]}}}, "fastest_reaction_by_r²SCAN+rVV10_at_250_C": {"equation": "CoCp(CO)₂ → Co(C₅H₅)(CO)* + CO*", "sort": "scission of its Co–CO bond", "lengths_at_its_top_Å": {"Co–C, parting": 2.41}, "bader_charge_of_the_gas's_atoms_at_its_end_e": -0.78, "vibrations": "calculated and estimated", "log10_prefactor_per_second_at_250_C": 13.3}, "other_reactions": [{"equation": "CoCp(CO)₂ → Co(CO)₂* + C₅H₅*", "doubts": ["Some of these results are doubtful; see the notes after them."], "notes_on_the_results": {"doubts": ["At 250 °C its product mostly falls back.", "Its top has no imaginary vibration among the atoms that were moved, so it's very flat, or needs more of the face to move.", "One of its bonds parts where no saddle was located, so its saddle is that of another stage."]}}, {"equation": "CoCp(CO)₂ → C₇H₄CoO₂* + H*, by C–H scission", "doubts": ["Some of these results are doubtful; see the notes after them."], "notes_on_the_results": {"doubts": ["In its product's settled form a further bond (Co–C) is 50% longer than in the gas, and so has all but parted.", "Its reaction energy is that of a lower form of the product, to which no way was calculated."]}}]}, "SiO₂": {"cell": "1.45 nm², 101 atoms before the gas, 1×1 k-points and 540 eV", "whole_molecule": {"held_by": "1 hydrogen bond between its O and the face's H", "shortest_distances_Å": {"its O to the face's H": 2.02}, "bader_charge_of_the_bound_molecule_e": 0.07, "binding_energy_eV": {"r²SCAN+rVV10": -0.98, "rev-vdW-DF2": -0.83, "optB88-vdW": -1.13, "HSE06-D3(BJ)": -0.95, "ωB97M-V": -1.0, "spread": "0.30 eV (31%)"}, "vibrations": "calculated", "desorption": {"log10_prefactor_per_second_at_250_C": 17.5, "log10_rate_constant_per_second": {"r²SCAN+rVV10": [7.2, 9.2, 10.5], "rev-vdW-DF2": [9.1, 10.7, 11.8], "optB88-vdW": [5.5, 7.8, 9.3], "HSE06-D3(BJ)": [7.6, 9.5, 10.8], "ωB97M-V": [7.0, 9.1, 10.4], "spread": [3.6, 2.9, 2.5]}}}, "fastest_reaction_by_r²SCAN+rVV10_at_250_C": {"equation": "O–H* + CoCp(CO)₂ → O–Co(CO)₂* + CpH", "doubts": ["Some of these results are doubtful; see the notes after them."], "sort": "exchange of its C₅H₅ with the face's O–H", "lengths_at_its_top_Å": {"O–H, parting": 3.62, "H–C, forming": 1.1, "Co–O, forming": 2.19}, "vibrations": "calculated", "log10_prefactor_per_second_at_250_C": 13.1, "notes_on_the_results": {"doubts": ["Another proposed path, which might be lower, came to nothing in DFT."]}}, "other_reactions": [{"equation": "CoCp(CO)₂ → Co(C₅H₅)(CO)* + CO"}]}}, "inhibitor_on_the_clean_surfaces": {"Co(0001)": {"cell": "0.84 nm², 64 atoms before the gas, 3×3 k-points and 510 eV", "doubts": ["Some of these results are doubtful; see the notes after them."], "whole_molecule": {"held_by": "2 bonds between its N and the face's Co", "shortest_distances_Å": {"its N to the face's Co": 2.26}, "its_most_stretched_bond": "Si–N, by 4%", "bader_charge_of_the_bound_molecule_e": -0.03, "binding_energy_eV": {"r²SCAN+rVV10": -1.42, "rev-vdW-DF2": -1.1, "optB88-vdW": -1.23, "spread": "0.32 eV (23%)"}, "vibrations": "calculated", "desorption": {"log10_prefactor_per_second_at_250_C": 20.3, "log10_rate_constant_per_second": {"r²SCAN+rVV10": [4.3, 7.3], "rev-vdW-DF2": [8.1, 10.5, 12.0], "optB88-vdW": [6.5, 9.2, 10.9]}}}, "fastest_reaction_by_r²SCAN+rVV10_at_250_C": {"equation": "SiMe₂(NMe₂)₂ → C₆H₁₇N₂Si* + H*, by C–H scission", "doubts": ["Some of these results are doubtful; see the notes after them."], "sort": "scission of one of its C–H bonds", "lengths_at_its_top_Å": {"C–H, parting": 1.53}, "bader_charge_of_the_gas's_atoms_at_its_end_e": -0.79, "vibrations": "calculated", "log10_prefactor_per_second_at_250_C": 12.4, "notes_on_the_results": {"doubts": ["By r²SCAN+rVV10 at 250 °C its H could return within a second, so its rate holds only if that H is carried off.", "On its path the molecule comes near its periodic image, so the values include that contact.", "Its reaction energy is that of a lower form of the product, to which no way was calculated."]}}, "other_reactions": [{"equation": "SiMe₂(NMe₂)₂ → SiMe₂(NMe₂)* + NMe₂*", "doubts": ["Some of these results are doubtful; see the notes after them."], "notes_on_the_results": {"doubts": ["At 250 °C its product mostly falls back.", "On its path the molecule comes near its periodic image, so the values include that contact.", "Its reaction energy is that of a lower form of the product, to which no way was calculated."]}}], "notes_on_the_results": {"doubts": ["The bound molecule comes within 2.8 Å of its periodic image, so its energy includes that contact."]}}, "SiO₂": {"cell": "1.45 nm², 101 atoms before the gas, 1×1 k-points and 540 eV", "whole_molecule": {"held_by": "2 hydrogen bonds between its N and the face's H", "shortest_distances_Å": {"its N to the face's H": 1.6}, "bader_charge_of_the_bound_molecule_e": 0.17, "binding_energy_eV": {"r²SCAN+rVV10": -1.3, "rev-vdW-DF2": -1.23, "optB88-vdW": -1.45, "HSE06-D3(BJ)": -1.28, "ωB97M-V": -1.21, "spread": "0.24 eV (18%)"}, "vibrations": "calculated", "desorption": {"log10_prefactor_per_second_at_250_C": 20.2, "log10_rate_constant_per_second": {"r²SCAN+rVV10": [5.7, 8.5, 10.3], "rev-vdW-DF2": [6.5, 9.1, 10.9], "optB88-vdW": [3.9, 7.0, 9.1], "HSE06-D3(BJ)": [5.9, 8.6, 10.4], "ωB97M-V": [6.7, 9.3, 11.0], "spread": [2.8, 2.3, 1.9]}}}, "fastest_reaction_by_r²SCAN+rVV10_at_250_C": {"equation": "O–H* + SiMe₂(NMe₂)₂ → O–SiMe₂(NMe₂)* + HNMe₂", "sort": "exchange of its NMe₂ with the face's O–H", "lengths_at_its_top_Å": {"O–H, parting": 1.95, "H–N, forming": 1.02, "Si–O, forming": 2.2}, "desorption_barrier_of_the_by_product_eV": {"r²SCAN+rVV10": 0.41, "rev-vdW-DF2": 0.37, "optB88-vdW": 0.54, "HSE06-D3(BJ)": 0.41, "ωB97M-V": 0.45, "spread": "0.17 eV (41%)"}, "vibrations": "calculated", "log10_prefactor_per_second_at_250_C": 11.3}}}, "inhibitor_layers": {"Co(0001)": {"form": "a layer of SiC₆H₁₇N₂ from SiMe₂(NMe₂)₂, held by C–Co and N–Co bonds (SiMe₂(NMe₂)₂ → SiC₆H₁₇N₂* + ½ H₂)", "doubts": ["Some of these results are doubtful; see the notes after them."], "molecules_in_the_cell": 1, "molecules_per_nm2": 0.7, "height_Å": 5.2, "bonds_to_the_face": {"Si–Co": {"for_each_molecule": 1.0, "mean_Å": 2.83}, "C–Co": {"for_each_molecule": 1.0, "mean_Å": 2.04}, "N–Co": {"for_each_molecule": 2.0, "mean_Å": 2.19}}, "share_of_the_face_hidden_from_above": 0.36, "widest_opening_from_above_Å": 6.7, "energy_of_adding_the_first_eV": {"r²SCAN+rVV10": -1.2, "rev-vdW-DF2": -0.86, "optB88-vdW": -0.88, "spread": "0.34 eV (28%)"}, "loss_by_heat": {"equation": "C₆H₁₇N₂Si* → CH₂* + C₅H₁₅N₂Si*", "doubts": ["Only the scission of one of each molecule's Si–C bonds was searched. Its other bonds may part far sooner.", "Some of these results are doubtful; see the notes after them."], "vibrations": "calculated and estimated", "log10_rate_of_crossing_its_top_per_molecule_per_second": {"r²SCAN+rVV10": [10.1, 10.6, 11.0], "rev-vdW-DF2": [11.6, 11.8, 12.0], "optB88-vdW": [10.4, 10.9, 11.2], "spread": [1.5, 1.2, 1.0]}, "notes_on_the_results": {"doubts": ["By r²SCAN+rVV10 at 250 °C its product mostly falls back, so its rate of crossing is an upper limit on its decomposing by this path.", "In C₆H₁₇N₂Si* → CH₂* + C₅H₁₅N₂Si* nothing was followed to the gas. Its products lie where the path ended, which may be far above their lowest places. So the molecule may decompose nearly as fast as it crosses that top."]}}, "notes_on_the_results": {"doubts": ["The layer that we call full hides 36% of the face, not counting the face's own groups, and has an opening 6.7 Å wide. Molecules in another form might fill that."]}}, "SiO₂": {"form": "a layer of SiC₄H₁₂N from SiMe₂(NMe₂)₂, held by Si–O bonds, in place of some of the face's H (SiMe₂(NMe₂)₂ + H* → SiC₄H₁₂N* + C₂H₇N)", "molecules_in_the_cell": 3, "height_Å": 3.8, "bonds_to_the_face": {"Si–O": {"for_each_molecule": 1.0, "mean_Å": 1.68}}, "share_of_the_face_hidden_from_above": 0.74, "widest_opening_from_above_Å": 4.0, "widest_opening_with_one_missing_Å": 6.1, "face's_protons_left_in_the_cell": {"O–H": 3}, "energy_of_adding_the_first_eV": {"r²SCAN+rVV10": -1.47, "rev-vdW-DF2": -1.4, "optB88-vdW": -1.56, "HSE06-D3(BJ)": -1.49, "ωB97M-V": -1.41, "spread": "0.16 eV (11%)"}, "loss_by_heat": {"equation": "C₄H₁₂NOSi* + H* → C₄H₁₃NOSi", "doubts": ["Some of these results are doubtful; see the notes after them."], "reaction_energy_with_the_by_product_in_the_gas_eV": {"r²SCAN+rVV10": 2.52, "rev-vdW-DF2": 2.26, "optB88-vdW": 2.59, "HSE06-D3(BJ)": 2.54, "ωB97M-V": 2.56, "spread": "0.33 eV (13%)"}, "vibrations": "calculated", "log10_rate_per_molecule_per_second": {"r²SCAN+rVV10": [-11.2, -6.6, -3.4], "rev-vdW-DF2": [-9.2, -4.9, -2.0], "optB88-vdW": [-10.5, -5.7, -2.6], "HSE06-D3(BJ)": [-10.9, -6.3, -3.2], "ωB97M-V": [-10.9, -6.3, -3.2], "spread": [2.0, 1.7, 1.4]}, "notes_on_the_results": {"doubts": ["Another proposed path, which might be lower, came to nothing in DFT.", "A path with a saddle 0.22 eV lower was passed over, for its poorer product or its other stages.", "The layer is crowded, in that its weakest molecule gains 0.5 eV less than a lone one in r²SCAN+rVV10. Any one molecule's loss can relieve that, so a fast loss may only thin the layer."]}}, "loss_by_H₂": {"equation": "C₄H₁₂NSi* + H₂ → C₄H₁₃NSi + H*", "doubts": ["Some of these results are doubtful; see the notes after them."], "reaction_energy_with_the_by_product_in_the_gas_eV": {"r²SCAN+rVV10": 1.38, "rev-vdW-DF2": 1.21, "optB88-vdW": 1.52, "HSE06-D3(BJ)": 1.34, "ωB97M-V": 1.49, "spread": "0.31 eV (22%)"}, "vibrations": "calculated", "log10_rate_per_molecule_per_second": {"r²SCAN+rVV10": [-27.7, -21.8, -17.7], "rev-vdW-DF2": [-26.4, -20.7, -16.8], "optB88-vdW": [-27.9, -21.9, -17.8], "HSE06-D3(BJ)": [-27.3, -21.4, -17.4], "ωB97M-V": [-30.0, -23.6, -19.2], "spread": [3.6, 2.9, 2.4]}, "notes_on_the_results": {"doubts": ["The layer is crowded, in that its weakest molecule gains 0.5 eV less than a lone one in r²SCAN+rVV10. Any one molecule's loss can relieve that, so a fast loss may only thin the layer."]}}}}, "precursor_on_a_full_layer": {"SiO₂": {"cell": "1.45 nm², with 152 atoms in the slab and its layer, 1×1 k-points and a cutoff of 540 eV", "whole_molecule": {"held_by": "no bond or hydrogen bond, going by distances", "shortest_distances_Å": {"its H to the face's Si": 3.04}, "height_of_its_Co_above_the_undisturbed_layer's_highest_heavy_atom_Å": 1.1, "bader_charge_of_the_bound_molecule_e": 0.0, "binding_energy_eV": {"r²SCAN+rVV10": -0.66, "rev-vdW-DF2": -0.6, "optB88-vdW": -0.85, "HSE06-D3(BJ)": -0.66, "spread": "0.25 eV (38%)"}, "vibrations": "estimated", "desorption": {"log10_prefactor_per_second_at_250_C": 17.2, "log10_rate_constant_per_second": {"r²SCAN+rVV10": [10.7, 11.9, 12.8], "rev-vdW-DF2": [11.3, 12.5, "at once"], "optB88-vdW": [8.4, 10.1, 11.2], "HSE06-D3(BJ)": [10.6, 11.9, 12.7], "spread": [2.9, 2.4, null]}}}, "fastest_reaction_by_r²SCAN+rVV10_at_250_C": {"equation": "[C₄H₁₂NSi]* + CoCp(CO)₂ → [C₄H₁₂NSi]Co(C₅H₅)(CO)* + CO, where the inhibitor's group is in square brackets", "sort": "an attack at a lone pair of the inhibitor's N", "lengths_at_its_top_Å": {"Co–C, parting": 2.31, "Co–N, forming": 2.12}, "reaction_energy_with_the_by_product_in_the_gas_eV": {"r²SCAN+rVV10": 1.55, "rev-vdW-DF2": 1.66, "optB88-vdW": 1.43, "HSE06-D3(BJ)": 1.45, "spread": "0.23 eV (15%)"}, "desorption_barrier_of_the_by_product_eV": {"r²SCAN+rVV10": 0.2, "rev-vdW-DF2": 0.18, "optB88-vdW": 0.23, "HSE06-D3(BJ)": 0.14, "spread": "0.09 eV (45%)"}, "vibrations": "estimated", "log10_prefactor_per_second_at_250_C": 11.8}, "other_reactions": [{"equation": "O–H* + CoCp(CO)₂ → O–Co(CO)₂* + CpH", "r²SCAN+rVV10": {"reaction_energy_with_the_by_product_in_the_gas_eV": 1.93}}, {"equation": "CoCp(CO)₂ → Co(C₅H₅)(CO)* + CO", "doubts": ["Some of these results are doubtful; see the notes after them."], "r²SCAN+rVV10": {"reaction_energy_with_the_by_product_in_the_gas_eV": 1.64}, "notes_on_the_results": {"doubts": ["The single point of the reaction's top lies 0.06 eV below the run that made its structure, so the two are probably in different electronic states."]}}]}}, "precursor_on_a_layer_with_one_molecule_missing": {"Co(0001)": "The cell holds one molecule, so this is the clean surface.", "SiO₂": {"cell": "1.45 nm², with 135 atoms in the slab and its layer, 1×1 k-points and a cutoff of 540 eV", "whole_molecule": {"held_by": "no bond or hydrogen bond, going by distances", "shortest_distances_Å": {"its H to the face's O": 2.38}, "height_of_its_Co_above_the_undisturbed_layer's_highest_heavy_atom_Å": -0.6, "bader_charge_of_the_bound_molecule_e": 0.0, "binding_energy_eV": {"r²SCAN+rVV10": -0.67, "optB88-vdW": -0.87, "HSE06-D3(BJ)": -0.69, "ωB97M-V": -0.72}, "vibrations": "estimated", "desorption": {"log10_prefactor_per_second_at_250_C": 17.2, "log10_rate_constant_per_second": {"r²SCAN+rVV10": [10.6, 11.9, 12.7], "rev-vdW-DF2": [11.4, 12.5, "at once"], "optB88-vdW": [8.1, 9.9, 11.0], "HSE06-D3(BJ)": [10.3, 11.6, 12.5], "ωB97M-V": [9.9, 11.4, 12.3], "spread": [3.3, 2.6, null]}}}, "fastest_reaction_by_r²SCAN+rVV10_at_250_C": {"equation": "[C₄H₁₂NSi]* + CoCp(CO)₂ → [C₄H₁₂NSi]Co(C₅H₅)(CO)* + CO, where the inhibitor's group is in square brackets", "sort": "an attack at a lone pair of the inhibitor's N", "lengths_at_its_top_Å": {"Co–C, parting": 2.35, "Co–N, forming": 2.15}, "reaction_energy_with_the_by_product_in_the_gas_eV": {"r²SCAN+rVV10": 1.31, "rev-vdW-DF2": 1.34, "optB88-vdW": 1.17, "HSE06-D3(BJ)": 1.15, "ωB97M-V": 0.72, "spread": "0.62 eV (47%)"}, "desorption_barrier_of_the_by_product_eV": {"r²SCAN+rVV10": 0.17, "rev-vdW-DF2": 0.14, "optB88-vdW": 0.19, "HSE06-D3(BJ)": 0.13, "ωB97M-V": 0.11, "spread": "0.08 eV (47%)"}, "vibrations": "estimated", "log10_prefactor_per_second_at_250_C": 12.0, "notes_on_the_results": {"doubts": ["The search met a form of the layer that lies 0.30 eV below the one that it was given, and its energies count from that."]}}, "other_reactions": [{"equation": "O–H* + CoCp(CO)₂ → O–Co(CO)₂* + CpH", "r²SCAN+rVV10": {"reaction_energy_with_the_by_product_in_the_gas_eV": 1.21}, "notes_on_the_results": {"doubts": ["The search met a form of the layer that lies 0.30 eV below the one that it was given, and its energies count from that."]}}, {"equation": "CoCp(CO)₂ → Co(C₅H₅)(CO)* + CO", "r²SCAN+rVV10": {"reaction_energy_with_the_by_product_in_the_gas_eV": 1.7}, "notes_on_the_results": {"doubts": ["The search met a form of the layer that lies 0.30 eV below the one that it was given, and its energies count from that."]}}], "notes_on_the_results": {"doubts": ["The search met a form of the layer that lies 0.30 eV below the one that it was given, and its energies count from that."]}}}, "comparison": {"about": "These are calculated steps on ideal slabs, and no forecast of whether or where a film grows, even where the methods agree. A rule that we built on such steps called 22 of 50 published cases of selective deposition rightly (44%), where always saying “no selectivity” gets 25. What follows comes from the same states as the rates above. The precursor's uptake is how often an empty site gains it for at least a second. Where the bound molecule stays that long, every collision is assumed to count, less any that a calculated saddle before that state turns back. Otherwise it's the collisions times the chance of its likeliest reaction that leaves its central atom there. It has a range where a product can fall back or carry that atom off, or where the whole molecule, if it ignored its neighbours, would fill most sites but leaves within a second, as the further step that uses that state up takes a second or no time. Where r²SCAN+rVV10 has a by-product leave within that second, its calculated exit is the further step, and gives no range. By our own criterion the inhibitor stays where a lone molecule takes the layer's form within 100 s at 100 Pa, and then can't return to the gas within a second. A form that loses an H to a metal, or an acidic one to a bare metallic nitride's N or a metal's adsorbed O (whose hop to the metal is assumed), stays instead unless it's over 0.2 eV uphill in free energy, with that H adsorbed or gone as H₂ at 0.1 Pa, and always where we lack the H's energy. The layer is then taken to be complete, unless heat removes one of its molecules, or takes one over the top of a scission on a metal (other than a β hydrogen's), within a second, which may only thin it, and the precursor then has no rate. Nor has it where a form that wouldn't last crosses such a top, or loses one of two fragments other than H, sooner than it returns to the gas. Otherwise, where no form stays the surface is taken to be clean, though a few molecules may still break there, and where only another form does, whose layer wasn't calculated, the precursor has no rate. A layer is full by our own cut-off on what a further molecule gains, and a missing molecule's site is as it was before the inhibitor came. Further bonds, cross-links and reactions of a molecule's leftover ligands are left out, and only a few sorts of loss were searched. A form that has given off a by-product is assumed not to return, though on a hydroxylated oxide it might, by taking a neighbouring OH's proton.", "the_inhibitor's_fate": {"Co(0001)": {"note": "These leave out a possible way of decomposing, which wasn't searched.", "r²SCAN+rVV10": ["thins or decomposes", "thins or decomposes", "thins or decomposes"], "rev-vdW-DF2": ["thins or decomposes", "thins or decomposes", "thins or decomposes"], "optB88-vdW": ["thins or decomposes", "thins or decomposes", "thins or decomposes"]}, "SiO₂": {"r²SCAN+rVV10": ["stays", "stays", "stays"], "rev-vdW-DF2": ["stays", "stays", "stays"], "optB88-vdW": ["stays", "stays", "stays"], "HSE06-D3(BJ)": ["stays", "stays", "stays"], "ωB97M-V": ["stays", "stays", "stays"]}}, "log10_of_the_precursor's_uptake_on_Co(0001)_over_that_on_SiO₂": {"without the inhibitor": {"rev-vdW-DF2": [18.4, 15.8, 13.9], "optB88-vdW": [14.1, 12.3, 11.0]}}, "at_250_C": {"the inhibitor": "By r²SCAN+rVV10, on Co(0001) the inhibitor thins or decomposes, and on SiO₂ it stays. On Co(0001) the layer's form lasts only if the H that it loses is carried off. On Co(0001) heat breaks up a molecule of the layer in very roughly 10^-11 s (C₆H₁₇N₂Si* → CH₂* + C₅H₁₅N₂Si*, +0.1 eV), though its fragments may rejoin. What that leaves can differ from the calculated gap. On SiO₂ one more molecule would still lower the free energy, by up to 0.5 eV, so a real layer may be denser, and may block better. On SiO₂ each of its molecules keeps a reactive group on its Si, whose further reactions are left out.", "without the inhibitor": "By r²SCAN+rVV10, on Co(0001) the precursor binds by 2.7 eV and stays, and is assumed to be taken up at every collision, which is an upper limit, as any barrier on its way in is left out. On SiO₂ the precursor is taken up by reacting (O–H* + CoCp(CO)₂ → O–Co(CO)₂* + CpH), at under 10^-10 s⁻¹. On SiO₂ that reaction may have an easier way than the one that is given, so the rate may be too low. Its calculated uptake is at least tenfold faster on Co(0001) by all 3 methods."}}}